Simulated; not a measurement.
{"title": "SiHCl₂* → SiCl₂* + H*, at the two atoms of one dimer (Si–SiHCl₂ and Si–H) on Si(001)-2×1", "sort": "decomposition of an adsorbed fragment", "process": "epitaxy on Si from the vapour, or its doping, pretreatment or contamination", "equation": "SiHCl₂* → SiCl₂* + H*", "surface": "Si(001)-2×1: rows of dimers, eight to a cell. It is clean but for the reacting site. The site is the two atoms of one dimer (Si and Si), of which the first bears SiHCl₂ and the second H. In the equation, * marks a group on the surface.", "series": [{"series": "decomposition of an adsorbed fragment, as the reaction changes (crystal: Si; face: (001)-2×1; cover of the other sites: none; site: the two atoms of one dimer; other atom's group: H)", "what_changes": "the reaction", "here": "SiHCl₂* → SiCl₂* + H*, at the two atoms of one dimer (Si–SiHCl₂ and Si–H)"}, {"series": "decomposition of an adsorbed fragment, as the crystal changes (reaction: SiHCl₂* → SiCl₂* + H*; face: (001)-2×1; cover of the other sites: none; site: the two atoms of one dimer; other atom's group: H)", "what_changes": "the crystal", "here": "Si, at the two atoms of one dimer (Si–SiHCl₂ and Si–H)"}, {"series": "decomposition of an adsorbed fragment, as the crystal changes (reaction: SiHCl₂* → SiCl₂* + H*; face: (001)-2×1; cover of the other sites: none; other atom's group: H; strain: that of growth on Si; at the two atoms of one dimer (Si–SiHCl₂ and Si–H))", "what_changes": "the crystal", "here": "Si"}, {"series": "decomposition of an adsorbed fragment, as the face changes (reaction: SiHCl₂* → SiCl₂* + H*; crystal: Si; cover of the other sites: none; other atom's group: H)", "what_changes": "the face", "here": "(001)-2×1, at the two atoms of one dimer (Si–SiHCl₂ and Si–H)"}, {"series": "decomposition of an adsorbed fragment, as the site changes (reaction: SiHCl₂* → SiCl₂* + H*; crystal: Si; face: (001)-2×1; cover of the other sites: none; other atom's group: H)", "what_changes": "the site", "here": "at the two atoms of one dimer (Si–SiHCl₂ and Si–H)"}, {"series": "decomposition of an adsorbed fragment, as the top layers change (reaction: SiHCl₂* → SiCl₂* + H*; crystal: Si; face: (001)-2×1; cover of the other sites: none; site: the two atoms of one dimer; other atom's group: H)", "what_changes": "the top layers", "here": "the crystal's own, at the two atoms of one dimer (Si–SiHCl₂ and Si–H)"}], "method": {"slab": "The slab has 7 atomic layers, and was built at the bulk's r²SCAN+rVV10 lattice constants. Its lowest two layers are held, as is the underside's ending of H. The top's reconstruction and cover were chosen, and weren't tested against others. For this record DFT relaxed all but the 64 held atoms of the slab's 149 (Si₁₁₃H₃₄Cl₂), in a periodic cell of 15.37 by 15.37 Å at 90° (2.36 nm²) that is 25 Å high.", "dft": "Plane-wave PAW DFT in our DFT code, with a cutoff of 510 eV (around which the plane waves fade out), the single k-point (0.25, 0.25), Gaussian smearing of 0.02 eV and a dipole correction. Structures were converged on r²SCAN+rVV10's own forces, to 0.03 eV/Å unless a doubt says otherwise, by our optimiser, in which a learned potential only chooses the next point. Each energy is then a single point with a search for lower electronic states, magnetic ones included. The values in HSE06-D3(BJ), rev-vdW-DF2 and RPBE are such single points on r²SCAN+rVV10's structures, and not those methods' own minima or saddles. RPBE has no dispersion term, so can put a state that dispersion binds, as it does a large adsorbed molecule, far too high.", "search": "Paths were searched with the potential PET-MAD (PET-MAD-S 1.6, learned from r²SCAN without spin), with D3(BJ) added. From 13 choices of reacting atoms it relaxed 110 poses with the bonds half made, tried to climb from 21 of them to saddles, and drove the bonds from 26 other starts, and found 10 paths, repeats included. The choices were of these sorts: the group's H moves to a surface Si atom that is two bonds from its site, and its Si atom bonds to a surface Si atom that is bonded to its site; the group's H moves to a surface Si atom that is two bonds from its site, and its Si atom bonds to a surface Si atom that is two bonds from its site; the group's H moves to a surface Si atom that is two bonds from its site, and its Si atom bonds to a surface Si atom that is three or more bonds from its site; the group's H moves to a surface Si atom that is three or more bonds from its site, and its Si atom bonds to a surface Si atom that is bonded to its site; the group's H moves to a surface Si atom that is three or more bonds from its site, and its Si atom bonds to a surface Si atom that is two bonds from its site; the group's H moves to a surface Si atom that is three or more bonds from its site, and its Si atom bonds to a surface Si atom that is three or more bonds from its site. 2 of the lowest paths were then tried in DFT. The record gives one that runs downhill from the gas if there is one, and otherwise the lowest, preferring those without side reactions. Each saddle has a negative curvature in DFT, and was followed down on both sides. A lower path, or another reaction altogether, may exist.", "zero_point_terms": "They are harmonic, from the vibrations of 11 atoms at and around the reacting bonds, with all the others held. Each is for r²SCAN+rVV10's own states, and needn't suit a method whose value is between others.", "warnings": "The optimiser's points go through the program's interface for dynamics, which can warn of a trajectory's energy whenever the search jumps to an unrelated structure. A real change of electronic state at a given structure shows against its single point, and is then listed as a doubt."}, "known_errors": ["This sort of step missed our check against measurements. Against a barrier that we estimated from the measured lifetime of SiH₃ on Si(001) and an assumed prefactor, with zero-point terms added and the lowest of our mechanisms, r²SCAN+rVV10 was 0.34 eV too low (36% of its size). On the same structures the error was 0.34 eV (37%) in HSE06-D3(BJ), 0.53 eV (56%) in rev-vdW-DF2, 0.40 eV (43%) in RPBE.", "In 94 random steps of this kind, a second search with two to four times the tries found a path more than 0.1 eV lower, or one with no barrier, in 6, where barriers averaged 1.0 eV. Six slower ones hadn't ended, and neither search can find a mechanism that wasn't among its routes.", "On our structures, mostly of non-metals, VASP's single points repeated 133 of r²SCAN+rVV10's barriers to 0.008 eV on average (1% of their mean size), and 159 reaction energies to 0.012 eV (1%). A finer k-mesh moved such values by under 0.01 eV on average (under 1%), and by 0.17 eV at most.", "Energies are electronic ones, extrapolated to no smearing, with no zero-point, thermal or entropy terms and no spin–orbit coupling. They hold for this slab and coverage, and the slab's size wasn't varied for this case."], "reacting_bonds": {"site_and_mechanism": "the group's H moves to a surface Si atom that is three or more bonds from its site, and its Si atom bonds to a surface Si atom that is two bonds from its site", "bonds_to_form": ["H149–Si8", "Si146–Si7"], "bonds_to_break": ["Si146–H149"]}, "outcome": "Two saddles were found on the path.", "values": [{"quantity": "barrier"}, {"quantity": "reverse barrier"}, {"quantity": "reaction energy", "definition": "The energy of the path's end less that of the surface before the step. It's negative where the step releases energy. The product is the minimum in which this path ends, and may not be the lowest.", "eV": {"r²SCAN+rVV10": -0.89, "HSE06-D3(BJ)": -0.82, "rev-vdW-DF2": -0.77, "RPBE": -0.75}, "agreement": "The slab's 3 methods with dispersion agree on the sign, and span 0.12 eV, or 13% of r²SCAN+rVV10's value. RPBE, without dispersion, has the same sign as r²SCAN+rVV10.", "zero_point_term_to_add_eV": {"r²SCAN+rVV10": 0.0}}], "notes": ["The search met a form of the surface 0.08 eV below the one that it began from, and energies count from the lower. A state that doesn't share that form may be too high by about as much.", "A separate search over sites and conformers found no product of this equation alone that lies more than 0.05 eV below this path's.", "HSE06-D3(BJ)'s values are less sure, since the program warned of the surface before the step, saddle 1, saddle 2 and the path's end (dispersion reference change)."], "states": {"about": "All of these are r²SCAN+rVV10's, unless a key names another method. An atom's number is its place in the cell, and a bonded neighbour is any atom within about 1.3 times the sum of the covalent radii, which at a saddle can be a mere contact. Energies count from the surface before the step, with any arriving gas far away. An imaginary wavenumber is from DFT's curvature along a direction that the optimiser's model gave, so its size is a lower limit. Stiff vibrations are the harmonic ones above 1300 cm⁻¹, of the atoms around the reacting bonds alone. Bader's charges are left out where their basins were doubtful, and on a slab with covalent bonds between like atoms, where their signs can mislead. Löwdin's are on another scale, and are too positive by the electrons that their orbitals miss, as their mean shows. A slab's gap and edges are those of the whole thin slab at its k-points, surface states and underside included, so they aren't the material's own. Those points omit Γ, so they can overstate even the slab's gap, and serve only to compare states. The dipole is the whole cell's, and is positive where its positive end is on top.", "in_order": [{"state": "the surface before the step", "is": "a minimum", "energy_eV": 0.0, "lengths_Å": {"H149–Si8": 5.18, "Si146–Si7": 4.94, "Si146–H149": 1.48}, "stiff_vibrations_per_cm": [2234], "bonded_neighbours_Å": {"Si7": "Si8 2.32, Si19 2.33, Si23 2.33", "Si8": "Si7 2.32, Si20 2.38, Si24 2.39", "Si146": "H149 1.48, Cl147 2.06, Cl148 2.07, Si11 2.33", "H149": "Si146 1.48"}, "loewdin_charges_e": {"Si7": 0.23, "Si8": -0.13, "Si146": 0.81, "H149": -0.06, "mean of all atoms": 0.04}, "gap_eV": {"r²SCAN+rVV10": 0.65, "HSE06-D3(BJ)": 1.03}, "band_edges_from_the_vacuum_eV": {"r²SCAN+rVV10": {"highest_filled": -5.34, "lowest_empty": -4.69}, "HSE06-D3(BJ)": {"highest_filled": -5.52, "lowest_empty": -4.48}}, "dipole_e_Å": -0.3}, {"state": "the path's start", "is": "a minimum", "energy_eV": 0.05, "lengths_Å": {"H149–Si8": 4.89, "Si146–Si7": 4.14, "Si146–H149": 1.48}}, {"state": "saddle 1", "is": "a saddle", "energy_eV": 1.46, "lengths_Å": {"H149–Si8": 2.81, "Si146–Si7": 2.53, "Si146–H149": 1.55}, "angles_deg": {"Si146–H149–Si8": 126, "H149–Si146–Si7": 70}, "imaginary_wavenumber_per_cm": 19, "stiff_vibrations_per_cm": [1714], "bonded_neighbours_Å": {"Si7": "Si8 2.37, Si19 2.39, Si23 2.41, Si146 2.53", "Si8": "Si20 2.30, Si24 2.33, Si7 2.37", "Si146": "H149 1.55, Cl147 2.07, Cl148 2.17, Si11 2.36, Si7 2.53", "H149": "Si146 1.55"}, "loewdin_charges_e": {"Si7": -0.06, "Si8": 0.26, "Si146": 0.71, "H149": -0.13, "mean of all atoms": 0.04}, "gap_eV": {"r²SCAN+rVV10": 0.62, "HSE06-D3(BJ)": 1.01}, "dipole_e_Å": -0.63}, {"state": "intermediate 1", "is": "a minimum", "energy_eV": 1.46, "lengths_Å": {"H149–Si8": 2.78, "Si146–Si7": 2.5, "Si146–H149": 1.56}}, {"state": "saddle 2", "is": "a saddle", "energy_eV": 1.49, "lengths_Å": {"H149–Si8": 2.34, "Si146–Si7": 2.4, "Si146–H149": 1.67}, "angles_deg": {"Si146–H149–Si8": 130, "H149–Si146–Si7": 69}, "imaginary_wavenumber_per_cm": 143, "bonded_neighbours_Å": {"Si7": "Si8 2.36, Si19 2.37, Si23 2.38, Si146 2.40", "Si8": "Si24 2.33, Si20 2.34, Si7 2.36", "Si146": "H149 1.67, Cl147 2.07, Cl148 2.18, Si11 2.40, Si7 2.40", "H149": "Si146 1.67"}, "loewdin_charges_e": {"Si7": -0.01, "Si8": 0.23, "Si146": 0.68, "H149": -0.14, "mean of all atoms": 0.04}, "gap_eV": {"r²SCAN+rVV10": 0.65, "HSE06-D3(BJ)": 1.03}, "dipole_e_Å": -0.62}, {"state": "the path's end", "is": "a minimum", "energy_eV": -0.89, "lengths_Å": {"H149–Si8": 1.49, "Si146–Si7": 2.41, "Si146–H149": 4.0}, "stiff_vibrations_per_cm": [2160], "bonded_neighbours_Å": {"Si7": "Si23 2.35, Si8 2.41, Si19 2.41, Si146 2.41", "Si8": "H149 1.49, Si24 2.34, Si20 2.36, Si7 2.41", "Si146": "Cl147 2.06, Cl148 2.07, Si11 2.40, Si7 2.41", "H149": "Si8 1.49"}, "loewdin_charges_e": {"Si7": -0.01, "Si8": 0.16, "Si146": 0.7, "H149": -0.04, "mean of all atoms": 0.04}, "gap_eV": {"r²SCAN+rVV10": 0.67, "HSE06-D3(BJ)": 1.05}, "dipole_e_Å": -0.36}]}, "structures": {"about": "Positions in Å of the reacting groups and the atoms that hold them, with the vacuum along +z. The slab is periodic in its plane, so two bonded atoms may be printed a cell apart. The minima and saddles are r²SCAN+rVV10's.", "the path's start": "Si7 8.29 3.87 15.22; Si8 10.50 3.81 14.53; Si11 8.33 7.68 14.95; Si19 7.78 2.03 13.81; Si20 11.43 1.79 13.82; Si23 7.81 5.70 13.77; Si24 11.42 5.81 13.75; Si146 7.46 7.46 17.10; Cl147 7.61 9.18 18.20; Cl148 5.45 6.98 16.90; H149 8.07 6.38 17.90", "saddle 1": "Si7 8.33 3.92 15.17; Si8 10.61 3.83 14.57; Si11 8.37 7.65 15.03; Si19 7.70 2.03 13.84; Si20 11.45 1.81 13.85; Si23 7.87 5.75 13.67; Si24 11.47 5.81 13.71; Si146 8.06 5.95 16.65; Cl147 8.32 6.09 18.69; Cl148 5.89 5.79 16.63; H149 9.56 5.74 16.34", "saddle 2": "Si7 8.30 3.90 15.06; Si8 10.62 3.92 14.67; Si11 8.44 7.56 15.04; Si19 7.66 1.98 13.82; Si20 11.45 1.88 13.91; Si23 7.87 5.74 13.61; Si24 11.48 5.83 13.65; Si146 8.13 5.75 16.58; Cl147 8.59 5.73 18.60; Cl148 5.96 5.84 16.72; H149 9.71 5.52 16.13", "the path's end": "Si7 8.46 4.07 14.99; Si8 10.85 3.89 14.96; Si11 8.40 7.53 14.96; Si19 7.75 2.05 13.89; Si20 11.39 1.89 13.83; Si23 7.86 5.77 13.49; Si24 11.46 5.77 13.70; Si146 7.84 5.81 16.54; Cl147 8.79 5.82 18.37; Cl148 5.80 5.82 16.90; H149 11.39 3.96 16.36"}, "run_times": ["relaxations with the learned potential PET-MAD and D3(BJ) (149 atoms): 65 s on 8 vCPUs (AMD EPYC).", "r²SCAN+rVV10 relaxation in our DFT code, with the learned potential PET-MAD choosing the steps, 17 runs (149 atoms): 75 to 927 s each on 16 vCPUs (AMD EPYC, Intel Xeon).", "r²SCAN+rVV10 single point in our DFT code, with a search for lower electronic states, 27 runs (149 atoms): 129 to 1,725 s each on 16 vCPUs (AMD EPYC, Intel Xeon).", "search for the step's paths with the learned potential PET-MAD and D3(BJ) (149 atoms): 5,285 s on 16 vCPUs (Intel Xeon).", "r²SCAN+rVV10 search for saddles and their ends in our DFT code, with the learned potential PET-MAD choosing the steps, 2 runs (149 atoms): 6,200 to 8,337 s each on 16 vCPUs (AMD EPYC).", "rev-vdW-DF2 single point in our DFT code, with a search for lower electronic states (149 atoms): 110 s on 16 vCPUs (Intel Xeon).", "RPBE single point in our DFT code, with a search for lower electronic states (149 atoms): 51 s on 16 vCPUs (AMD EPYC).", "HSE06-D3(BJ) single point in our DFT code, with a search for lower electronic states (149 atoms): 22 s on one H100.", "rev-vdW-DF2 single points on 3 structures in our DFT code, with a search for lower electronic states, 2 runs (149 atoms): 239 to 324 s each on 16 vCPUs (AMD EPYC).", "RPBE single points on 3 structures in our DFT code, with a search for lower electronic states, 2 runs (149 atoms): 133 to 141 s each on 16 vCPUs (AMD EPYC).", "HSE06-D3(BJ) single points on 3 structures in our DFT code, with a search for lower electronic states (149 atoms): 1,545 s on 16 vCPUs (AMD EPYC).", "r²SCAN+rVV10 force constants by finite differences in our DFT code, 7 runs (149 atoms): 603 to 2,009 s each on 16 vCPUs (AMD EPYC, Intel Xeon).", "HSE06-D3(BJ) single points on 3 structures in our DFT code, with a search for lower electronic states (149 atoms): 64 s on one H100.", "search for the lowest product with the learned potential PET-MAD and D3(BJ) (149 atoms): 641 s on 16 vCPUs (AMD EPYC)."]}